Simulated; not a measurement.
{"material": "amorphous SiO₂/largely crystalline HfO₂ with an oxide layer of 75% W and 25% Pb", "family": "dipole layers between amorphous silica and largely crystalline hafnia", "design": {"dopant": "Pb", "codopant": "W", "share": 75}, "added_cations_1e14_per_cm2": {"Pb": 1.81, "W": 5.44}, "method": "Learned potentials made this structure. NEP89 quenched the two films, and PET-MAD relaxed them, and then, with every mass set to 25 u, melted the middle of the stack at 5000 K, held it at 3200 K for 4.5 ps, cooled it to 1400 K in 9 ps and then to 100 K, and relaxed it. r²SCAN at 500 eV (PAW, Γ point, dipole correction) then relaxed it for up to 12 steps, towards 0.12 eV/Å. Atoms tagged 0 stayed where the potentials put them, and those tagged 2 moved as one body. The undoped stacks' and crystalline oxides' values were calculated beforehand in the DFT code, with the same PAW files. A threshold shift is the vacuum step of a blank, which is the same stack with a layer of HfO₂, less this stack's.", "check_against_measurements": "This method missed its check: for six elements, differences between mean shifts were 0.32 V off, where 0.25 was allowed and predicting no change gives 0.44. That supports a large change's direction, and not its size. The other quantities are unchecked. No measured shift was compared for Pb. No measured shift was compared for W.", "limits": "There is no silicon channel, gate metal or fixed charge, and the layer was put at the interface by hand. The potentials have no explicit long-range electrostatics. PET-MAD's energies favour large dipoles more than r²SCAN's do, so it probably exaggerates differences between layers. The slab's free faces can set its gap. The melt's height is fixed by an assumed volume for each oxide, which the added thickness mostly repeats.", "note": "This is one small glass. Its step scatters from glass to glass by 0.6 to 1.2 V, depending on the layer, so only the mean of many is a prediction. A state's shares are as the DFT code divides it among the atoms, and another division would give other shares.", "zero_of_the_shifts": "The blank only adds HfO₂ to HfO₂, which should shift nothing, yet its vacuum step lies 0.26 ± 0.05 V from that of the stack with no layer, for an unknown cause. So the zero of these shifts is unsure by about that much, and those from the blank were mostly more negative than the measured ones.", "threshold_shift_of_all_cells_V": {"mean": -0.523, "standard_error": 0.065, "cells": 128, "mean_from_the_stack_with_no_layer": -0.258}, "r2SCAN": {"vacuum_step_hafnia_less_silica_eV": 0.395, "slab_gap_eV": 2.064, "highest_filled_state_shares": {"Si": 0.0, "O": 0.96, "Hf": 0.04, "W": 0.0, "Pb": 0.0}, "lowest_empty_state_shares": {"Si": 0.01, "O": 0.4, "Hf": 0.04, "W": 0.54, "Pb": 0.0}, "threshold_shift_V": -2.089, "largest_force_left_eV_per_angstrom": 0.072, "dopants": {"Pb": {"effective_coordination_number": 3.56, "oxygen_bond_angstrom": 2.368, "share_of_its_oxygens_on_Si": 0.62, "share_of_its_oxygens_on_Hf": 0.25}, "W": {"effective_coordination_number": 4.34, "oxygen_bond_angstrom": 1.825, "share_of_its_oxygens_on_Si": 0.28, "share_of_its_oxygens_on_Hf": 0.55}}, "Si_O_Si_bridges": 40, "oxygens_on_one_Si": 16, "O_O_bonds": 0}, "structure_from_the_learned_potentials": {"cell_angstrom": [10.5, 10.5, 31.0], "elements": "Si O O O O O Si O O O O O Si Si O Si O O O Si O O O Si O Si Si Si O O Si Si O Si Si Si O O O Si Si O Si O O Si O O O O O Si O Si O O O O Si O Si O Si O O O O O O O O O O O O O O O Hf Hf O O O O O Hf Hf Hf Hf O O O O O O O Hf O Hf Hf O Hf O Hf Hf O O O O O Hf O O O O O O Hf O O O Hf O O Hf Hf O Hf O O Hf O Hf Hf O Hf O O O O O O Hf Hf O O W O O O O O O W O W O O W W O Pb O O O O O O W Pb O O", "tags": "1101111100111111100001001000011101100010000010000010101010100010111001111112221212212121112122112122222122211121121221121211111222122122111222111111111111111111111111111111", "positions_angstrom": [[9.308, 1.353, 13.815], [1.242, 8.643, 13.732], [5.498, 1.942, 8.005], [5.38, 7.612, 11.938], [8.226, 1.906, 12.78], [3.609, 8.18, 9.996], [2.568, 6.97, 9.629], [9.531, 7.534, 14.586], [8.62, 5.064, 6.906], [3.021, 6.167, 8.212], [0.084, 2.856, 16.796], [9.854, 4.864, 11.613], [4.983, 8.596, 10.733], [8.007, 2.23, 11.202], [1.409, 6.979, 15.724], [7.119, 0.106, 19.12], [7.609, 3.778, 10.983], [2.45, 4.68, 6.002], [6.457, 4.384, 8.234], [3.416, 8.642, 6.466], [3.221, 0.674, 7.645], [8.352, 5.765, 9.432], [1.993, 8.897, 7.262], [6.089, 3.212, 7.183], [10.052, 6.383, 17.873], [8.752, 9.887, 7.528], [2.376, 6.126, 6.697], [6.188, 8.374, 8.017], [5.011, 3.895, 6.18], [3.97, 1.561, 10.105], [0.39, 4.662, 12.847], [5.065, 1.133, 11.282], [9.232, 0.253, 6.228], [8.414, 5.183, 10.946], [0.643, 7.262, 14.364], [0.744, 7.982, 7.789], [3.233, 3.182, 7.998], [9.786, 8.64, 7.7], [1.1, 7.6, 9.321], [7.53, 5.58, 8.021], [8.826, 3.444, 6.807], [0.48, 1.343, 7.845], [0.002, 1.269, 6.286], [3.533, 9.895, 5.436], [2.552, 5.963, 10.845], [3.462, 3.5, 6.399], [7.404, 2.807, 6.335], [4.726, 8.61, 7.4], [8.807, 0.345, 8.847], [3.287, 2.171, 5.492], [7.12, 9.515, 15.163], [3.953, 1.818, 8.547], [9.485, 10.231, 13.861], [2.821, 0.724, 6.039], [10.204, 4.042, 14.24], [9.991, 2.781, 5.879], [6.607, 1.457, 10.844], [9.069, 2.975, 8.349], [6.213, 6.416, 12.59], [6.768, 6.92, 7.599], [9.789, 1.638, 8.906], [0.836, 6.633, 6.859], [9.62, 3.543, 15.689], [7.237, 9.408, 7.354], [4.918, 10.046, 11.416], [9.493, 1.925, 10.522], [0.368, 1.585, 13.35], [3.229, 7.18, 5.785], [1.272, 0.677, 5.525], [7.648, 6.263, 11.884], [5.272, 5.069, 12.515], [6.158, 8.549, 9.616], [8.03, 6.811, 19.433], [8.779, 5.501, 21.913], [3.587, 8.841, 21.926], [10.129, 5.346, 25.515], [2.072, 5.352, 25.554], [7.64, 3.604, 23.746], [2.646, 2.312, 13.357], [0.924, 0.097, 25.135], [2.411, 8.552, 18.273], [10.167, 3.596, 23.557], [2.073, 8.846, 25.554], [7.744, 7.302, 16.778], [4.874, 5.358, 25.496], [9.788, 10.409, 21.206], [3.505, 8.851, 24.02], [1.717, 10.342, 19.396], [2.372, 2.742, 20.686], [1.629, 3.721, 12.372], [4.875, 1.858, 25.498], [3.667, 5.327, 21.912], [10.166, 7.098, 23.558], [4.915, 7.103, 23.537], [4.498, 1.98, 12.531], [4.038, 1.936, 21.816], [8.757, 5.354, 24.042], [6.141, 5.864, 21.396], [8.757, 1.854, 24.042], [0.925, 7.099, 25.136], [7.642, 7.106, 23.746], [6.165, 0.106, 25.129], [4.874, 8.856, 25.494], [1.409, 6.886, 17.664], [0.926, 3.598, 25.136], [2.386, 0.098, 23.736], [4.914, 3.601, 23.541], [4.471, 8.178, 16.638], [10.32, 1.004, 19.309], [6.121, 9.496, 18.345], [6.167, 3.605, 25.129], [8.878, 2.014, 15.26], [6.065, 8.556, 21.307], [7.314, 5.356, 25.559], [0.713, 3.702, 20.76], [2.389, 3.601, 23.739], [10.13, 8.854, 25.514], [4.45, 4.801, 18.102], [1.627, 0.958, 21.097], [2.076, 1.848, 25.554], [7.172, 3.375, 20.967], [6.167, 7.106, 25.126], [4.248, 3.791, 19.824], [1.338, 0.404, 17.266], [4.522, 7.099, 21.442], [9.233, 3.654, 21.227], [7.704, 1.062, 17.854], [3.506, 1.851, 24.022], [7.317, 1.857, 25.564], [7.638, 0.108, 23.748], [5.431, 3.893, 21.48], [7.314, 8.857, 25.56], [3.505, 5.353, 24.022], [4.861, 10.423, 21.399], [2.386, 7.101, 23.735], [8.756, 8.857, 24.04], [8.818, 8.791, 21.993], [2.458, 1.976, 18.813], [9.092, 1.753, 21.887], [4.913, 0.104, 23.541], [10.134, 1.848, 25.51], [10.165, 0.094, 23.555], [7.726, 7.225, 21.347], [9.855, 1.067, 17.485], [0.175, 9.77, 11.279], [6.168, 0.812, 20.201], [0.735, 10.161, 12.828], [4.044, 3.039, 17.077], [2.427, 1.78, 15.253], [0.563, 9.132, 20.312], [2.361, 0.393, 12.559], [9.457, 9.606, 16.747], [3.806, 10.058, 19.638], [8.314, 5.535, 18.146], [3.648, 3.929, 14.166], [8.442, 8.518, 15.752], [8.364, 9.934, 19.811], [8.936, 4.242, 19.163], [4.422, 8.679, 18.264], [5.174, 4.813, 14.601], [0.886, 6.13, 13.273], [3.925, 4.352, 10.821], [6.291, 3.548, 14.988], [6.523, 5.057, 18.081], [2.585, 5.459, 18.144], [4.581, 7.119, 19.222], [8.651, 4.6, 16.385], [4.627, 5.516, 16.132], [2.886, 1.594, 17.017], [6.304, 1.199, 15.996], [6.28, 6.406, 14.209], [4.085, 0.318, 17.043]]}, "structure_after_r2SCAN": {"cell_angstrom": [10.5, 10.5, 31.0], "elements": "Si O O O O O Si O O O O O Si Si O Si O O O Si O O O Si O Si Si Si O O Si Si O Si Si Si O O O Si Si O Si O O Si O O O O O Si O Si O O O O Si O Si O Si O O O O O O O O O O O O O O O Hf Hf O O O O O Hf Hf Hf Hf O O O O O O O Hf O Hf Hf O Hf O Hf Hf O O O O O Hf O O O O O O Hf O O O Hf O O Hf Hf O Hf O O Hf O Hf Hf O Hf O O O O O O Hf Hf O O W O O O O O O W O W O O W W O Pb O O O O O O W Pb O O", "tags": "1101111100111111100001001000011101100010000010000010101010100010111001111112221212212121112122112122222122211121121221121211111222122122111222111111111111111111111111111111", "positions_angstrom": [[9.482, 1.261, 13.826], [1.404, 8.516, 13.66], [5.498, 1.942, 8.005], [5.417, 7.568, 11.93], [8.398, 1.814, 12.788], [3.629, 8.161, 10.01], [2.571, 6.97, 9.634], [9.77, 7.425, 14.683], [8.62, 5.064, 6.906], [3.021, 6.167, 8.212], [0.307, 2.679, 16.785], [9.941, 4.872, 11.656], [5.007, 8.57, 10.748], [8.098, 2.18, 11.241], [1.701, 6.962, 15.756], [7.461, -0.122, 19.209], [7.72, 3.732, 11.031], [2.45, 4.68, 6.002], [6.457, 4.384, 8.234], [3.416, 8.642, 6.466], [3.221, 0.674, 7.645], [8.377, 5.72, 9.433], [1.993, 8.897, 7.262], [6.089, 3.212, 7.183], [10.376, 6.176, 17.885], [8.752, 9.887, 7.528], [2.376, 6.126, 6.697], [6.188, 8.374, 8.017], [5.011, 3.895, 6.18], [4.041, 1.521, 10.097], [0.486, 4.58, 12.877], [5.134, 1.107, 11.289], [9.232, 0.253, 6.228], [8.491, 5.155, 10.963], [0.875, 7.168, 14.418], [0.744, 7.982, 7.789], [3.233, 3.182, 7.998], [9.786, 8.64, 7.7], [1.109, 7.607, 9.313], [7.53, 5.58, 8.021], [8.826, 3.444, 6.807], [0.48, 1.343, 7.845], [0.002, 1.269, 6.286], [3.533, 9.895, 5.436], [2.499, 5.985, 10.86], [3.462, 3.5, 6.399], [7.404, 2.807, 6.335], [4.726, 8.61, 7.4], [8.807, 0.345, 8.847], [3.287, 2.171, 5.492], [7.399, 9.384, 15.31], [3.953, 1.818, 8.547], [9.658, 10.137, 13.795], [2.821, 0.724, 6.039], [10.331, 3.905, 14.248], [9.991, 2.781, 5.879], [6.69, 1.421, 10.88], [9.069, 2.975, 8.349], [6.253, 6.364, 12.574], [6.768, 6.92, 7.599], [9.789, 1.638, 8.906], [0.836, 6.633, 6.859], [9.805, 3.383, 15.725], [7.237, 9.408, 7.354], [4.976, 10.019, 11.424], [9.578, 1.908, 10.516], [0.557, 1.494, 13.407], [3.229, 7.18, 5.785], [1.272, 0.677, 5.525], [7.694, 6.233, 11.87], [5.326, 5.02, 12.488], [6.167, 8.536, 9.611], [8.405, 6.608, 19.542], [9.14, 5.273, 22.002], [3.952, 8.629, 22.007], [10.514, 5.125, 25.612], [2.457, 5.131, 25.651], [8.025, 3.383, 23.843], [2.76, 2.227, 13.452], [1.309, -0.124, 25.232], [2.739, 8.393, 18.366], [10.551, 3.375, 23.654], [2.458, 8.625, 25.651], [8.028, 7.147, 16.924], [5.258, 5.137, 25.593], [10.118, 10.196, 21.322], [3.889, 8.63, 24.117], [2.076, 10.194, 19.506], [2.744, 2.607, 20.782], [1.718, 3.631, 12.37], [5.26, 1.636, 25.595], [4.02, 5.091, 21.992], [10.551, 6.877, 23.655], [5.3, 6.882, 23.634], [4.576, 1.939, 12.544], [4.44, 1.753, 21.889], [9.142, 5.133, 24.139], [6.49, 5.64, 21.48], [9.141, 1.633, 24.139], [1.309, 6.878, 25.234], [8.027, 6.885, 23.844], [6.55, -0.115, 25.226], [5.258, 8.634, 25.591], [1.718, 6.758, 17.704], [1.31, 3.377, 25.234], [2.771, -0.123, 23.833], [5.299, 3.38, 23.638], [4.768, 8.022, 16.73], [10.671, 0.864, 19.419], [6.466, 9.275, 18.426], [6.551, 3.384, 25.226], [9.039, 1.89, 15.27], [6.419, 8.333, 21.39], [7.698, 5.135, 25.656], [1.059, 3.513, 20.834], [2.773, 3.38, 23.836], [10.514, 8.633, 25.611], [4.775, 4.687, 18.199], [2.047, 0.808, 21.192], [2.46, 1.626, 25.651], [7.529, 3.165, 21.043], [6.551, 6.885, 25.223], [4.592, 3.63, 19.879], [1.654, 0.277, 17.346], [4.874, 6.871, 21.556], [9.584, 3.437, 21.309], [8.028, 0.855, 17.945], [3.89, 1.63, 24.119], [7.701, 1.636, 25.661], [8.023, -0.114, 23.845], [5.786, 3.65, 21.565], [7.698, 8.636, 25.657], [3.889, 5.132, 24.119], [5.22, 10.205, 21.507], [2.77, 6.88, 23.832], [9.141, 8.636, 24.137], [9.168, 8.575, 22.08], [2.804, 1.816, 18.898], [9.452, 1.539, 21.979], [5.298, -0.117, 23.638], [10.518, 1.627, 25.607], [10.549, -0.127, 23.652], [8.078, 6.987, 21.476], [10.176, 0.917, 17.615], [0.371, 9.754, 11.229], [6.522, 0.586, 20.295], [0.897, 10.06, 12.811], [4.332, 2.912, 17.15], [2.729, 1.636, 15.321], [0.933, 8.978, 20.416], [2.511, 0.325, 12.598], [9.779, 9.445, 16.841], [4.169, 9.873, 19.713], [8.642, 5.353, 18.246], [3.73, 3.902, 14.169], [8.708, 8.367, 15.898], [8.737, 9.728, 19.863], [9.273, 4.039, 19.226], [4.743, 8.489, 18.37], [5.316, 4.71, 14.595], [1.069, 5.989, 13.369], [3.755, 4.291, 10.976], [6.434, 3.422, 14.851], [6.838, 4.898, 18.175], [2.882, 5.324, 18.155], [4.903, 6.906, 19.297], [8.87, 4.442, 16.446], [4.902, 5.345, 16.188], [3.209, 1.455, 17.102], [6.6, 1.038, 16.129], [6.359, 6.339, 14.189], [4.416, 0.181, 17.112]]}, "run_times": ["melt and quench of 2 cells with the learned potential PET-MAD, 64 runs (172 atoms): 2,232 to 5,396 s each on 4 vCPUs (AMD EPYC, Intel Xeon).", "r²SCAN relaxation, 128 runs (172 atoms): 120 to 1,000 s each on 16 vCPUs (AMD EPYC, Intel Xeon).", "HSE06 single point, 4 runs (172 atoms): 479 to 562 s each on 16 vCPUs (AMD EPYC)."]}